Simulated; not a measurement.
{"formula": "HgGa2Te4", "space_group": "I-4", "property": "band gap", "method": {"name": "HSE06, without phonons or spin–orbit coupling, but for the values that name the coupling", "program": "dft", "known_error": "In our tests on 150 semiconductors to which it gave 1 to 4 eV, HSE06 missed the measured gap by 0.3 eV on average, and was up to about 1 eV too narrow in ionic ones."}, "notes": ["The change that spin–orbit coupling makes to the gap is from HSE06 made self-consistent with it.", "In our tests on 16 gaps under 4 eV, HSE06 with the coupling was 0.2 eV narrower than measured on average, and it can be 1 eV narrower in an ionic crystal."], "structure": {"cell": {"a": 6.147, "c": 11.787}, "sites": [["Hg", "2a", 0, 0, 0], ["Ga", "2b", 0, 0, 0.5], ["Ga", "2c", 0, 0.5, 0.25], ["Te", "8g", 0.2223, 0.2491, 0.6392]], "relaxed_in": "r²SCAN+rVV10", "starting_structure": "a calculated one from the Materials Project"}, "values": {"band_gap_eV": 1.53, "gap_type": "direct", "valence_top_at": "Γ", "conduction_bottom_at": "Γ", "least_direct_gap_eV": 1.53, "band_gap_with_spin_orbit_eV": 1.22, "least_direct_gap_with_spin_orbit_eV": 1.22}, "ground_state": {"method": "r²SCAN+rVV10", "program": "dft", "energy_above_hull_meV_per_atom": 0, "band_gap_eV": 1.15, "band_gap_with_spin_orbit_eV": 0.88, "magnetic_order": "none"}, "run_times": {"this_property": ["HSE06 single point with band energies (7 atoms, 75 k-points, bands at 4 k-points): 22 s on 16 vCPUs (AMD EPYC).", "HSE06 single point (7 atoms, 16 k-points): 6 s on 16 vCPUs (AMD EPYC).", "HSE06+SOC single point (7 atoms, 16 k-points): 32 s on 16 vCPUs (AMD EPYC).", "Together these used 16 vCPU-minutes."]}}